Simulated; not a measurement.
{"formula": "Y4BiAsTe2", "space_group": "P2/m", "property": "optical response and colour of a metal", "method": {"name": "r²SCAN+rVV10", "program": "dft", "known_error": "In our tests on 21 metals, its reflectance near 633 nm missed the measured one by 4 percentage points in the median, but by 19 to 28 in copper, TiN and AuAl₂, and in an earlier test by 38 in VN."}, "notes": ["The spectrum is that of independent particles, without local fields or spin–orbit coupling. The free electrons' damping isn't calculated, but taken as 0.1 eV. The transitions between bands are smeared by 0.1 eV, and their lifetimes, which would smooth peaks and dips, are left out.", "A reflectance is a flat surface's at normal incidence, and the colour is that of its mirror reflection in daylight. They and ε are means over polarisations. The film is free-standing and has that mean ε, and the sunlight is AM1.5G. The sphere is far smaller than the wavelength, and a value for a range is a mean over photon energy.", "The lowest plasmon is taken as the first energy at which ε₁ rises through zero with an ε₂ under 2, or under 5 if that zero is sharp. The strongest peak of energy loss can lie far higher."], "values": {"unscreened_plasma_energy_of_free_electrons_eV": 3.71, "least_unscreened_plasma_energy_over_polarisations_eV": 3.37, "polarisation_of_plasmon_and_onset": "in the direction in which the crystal conducts best", "lowest_plasmon_eV": 1.37, "interband_onset_eV": null, "width_of_clear_window_above_plasmon_eV": 0.0, "reflectance_percent": {"450 nm": 31, "550 nm": 29, "633 nm": 26, "650 nm": 25}, "permittivity_at_633_nm": {"ε1": 6.4, "ε2": 5.0}, "interband_ε2": {"0.5 eV": 11, "0.75 eV": 6.3, "1 eV": 7.1, "1.25 eV": 4.3, "1.5 eV": 3.4, "2 eV": 4.9, "3 eV": 7.4, "5 eV": 9.9}, "colour_CIELAB": {"L*": 61, "a*": -3, "b*": -4, "C*": 4}, "sunlight_absorbed_by_an_opaque_piece_percent": 62, "daylight_through_a_10_nm_film_percent": 52, "width_of_hyperbolic_range_eV": 0.0, "absorption_of_a_small_sphere_in_water_um2_per_um3": {"400 to 700 nm": 11, "700 to 1350 nm": 15}, "mean_interband_ε2_from_800_to_2500_nm": 5.9}, "structure": {"cell": {"a": 7.483, "b": 4.292, "c": 7.492, "beta": 109.15}, "sites": [["Y", "2m", 0.2251, 0, 0.7267], ["Y", "2n", 0.2353, 0.5, 0.2619], ["Bi", "1a", 0, 0, 0], ["As", "1f", 0, 0.5, 0.5], ["Te", "1e", 0.5, 0.5, 0], ["Te", "1g", 0.5, 0, 0.5]], "relaxed_in": "r²SCAN+rVV10", "starting_structure": "a calculated one from the Alexandria database"}, "ground_state": {"method": "r²SCAN+rVV10", "program": "dft", "energy_above_hull_meV_per_atom": 29, "magnetic_order": "none"}, "notes_on_the_results": {"notes": ["The free electrons' plasma energy is 3.71 eV (4.0 along b, 3.7 at 12° from a and 3.4 at 31° from c). The plasmon is given for light polarised in the direction in which the crystal conducts best. With the transitions between bands, the lowest plasmon lies at 1.37 eV, where that polarisation's ε₁ rises through zero and ε₂, with the free electrons' part, is 2.6. With such a loss a zero counts only if its width is under a fifth of its energy, and this one's width is 0.23 eV, which depends on the assumed damping.", "Up to 8 eV, the mean ε₂ of the transitions between bands has a local peak of 10 at 4.8 eV. For light polarised in the direction in which the crystal conducts best, the ε₂ of the transitions between bands is already over 1 at 0.3 eV, the lowest energy that is looked at, so no onset is given. It is over 1 at the plasmon, so no clear window, in which it would stay under 1, opens there.", "At 633 nm, depending on the polarisation, the reflectance runs from 24 to 28%, a contrast of 3 points by the unrounded values.", "Between 0.5 and 5 eV, a small sphere of it in water absorbs with its most prominent peak at 1.25 eV, where its cross-section for each volume is 29 μm² per μm³ and ε is −3.0 + 2.8i for the polarisation that absorbs most. By 5 eV that cross-section has risen further, to 42. The sphere's plasmon needs ε₁ near −3.5 and a small ε₂.", "From 5.40 eV to 5.76 eV, ε₁ is negative for one polarisation and positive for another, and that is the widest of several such stretches. But to count as hyperbolic it has to be larger in size than ε₂ in both, and no such range is 0.05 eV wide. Within that stretch it comes nearest at 5.49 eV, where ε is −0.67 + 10i nearly perpendicular to the ab plane and 0.53 + 8.9i at 4° from a."]}, "run_times": {"this_property": ["r²SCAN+rVV10 single point with independent-particle optics (8 atoms, 250 k-points, 137 bands, k·p interpolation between the k-points): 50 s on 16 vCPUs (AMD EPYC)."]}}